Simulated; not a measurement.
{"formula": "SrPbO3", "space_group": "Pnma", "property": "the gap in a hybrid whose share of exact exchange follows the crystal's screening", "method": {"name": "a dielectric-dependent hybrid, starting from the crystal as relaxed in r²SCAN", "program": "dft", "run_in": "DD-r²SCANH with spin–orbit coupling", "in_general": "DD-r²SCANH is r²SCAN with a share 1/ε∞ of exact exchange at every range. Elements beyond Ni bring spin–orbit coupling, except beside some lanthanides. Zero-point motion, narrowing wide gaps by up to 1 eV, is omitted. Allowing for both, over 39 solids (Riemelmoser et al., 2026, Nat. Commun. 17, 8323) its mean error was 0.1 eV for gaps under 4.5 eV and 0.4 above. HSE06 rivals it only below 2 eV. The DFT code gives the permittivity and the levels, and our own scripts find the band edges among them.", "caveats": ["This hybrid has no fitted number, but its authors chose r²SCAN as its base by agreement with measured band gaps, and this crystal may have been among those compared."]}, "notes": ["The DFT code calculated the crystal as relaxed in r²SCAN, with no atom moved, in the dielectric-dependent hybrid DD-r²SCANH, which here is r²SCAN with 17.5% exact exchange at every range."], "structure": {"cell": {"a": 6.013, "b": 8.355, "c": 5.876}, "sites": [["Sr", "4c", 0.0491, 0.25, 0.4875], ["Pb", "4a", 0, 0, 0], ["O", "4c", 0.4639, 0.25, 0.597], ["O", "8d", 0.2045, 0.5511, 0.7016]], "relaxed_in": "r²SCAN", "starting_structure": "a measured one from the Crystallography Open Database"}, "values": {"band_gap_by_DD-r²SCANH_in_eV": 1.78, "excess_of_the_least_direct_gap_over_the_band_gap_by_DD-r²SCANH_in_eV": 0, "electronic_permittivity_by_r²SCAN": 5.72}, "notes_on_the_results": {"notes": ["That share is the inverse of the electronic permittivity, which by perturbation theory in r²SCAN is 5.72, the mean of the principal values 5.66, 5.71 and 5.81.", "Band gap in DD-r²SCANH, with spin–orbit coupling: 1.78 eV, direct, at Γ. Without the coupling the band gap is 1.80 eV. The change that the coupling makes was found on a coarser k-mesh."]}, "run_times": {"this_calculation": ["r²SCAN DFPT permittivity and Born charges with their ground state (20 atoms, 90 k-points, further k-points of its own for the field's response): 39 s on 16 vCPUs (AMD EPYC).", "r²SCAN-based global hybrid single point with band energies, 2 runs (20 atoms): 1.9 min (3×3×3 k-mesh, bands at 9 k-points) and 2.0 min (64 k-points, bands at 2 k-points) on 16 vCPUs.", "r²SCAN+SOC single point with band energies (20 atoms, 24 k-points, with a search for the band edges over many further k-points): 17 s on 16 vCPUs (AMD EPYC).", "r²SCAN-based global hybrid+SOC single point (20 atoms, 3×3×3 k-mesh): 7.4 min on 16 vCPUs (Intel Xeon).", "Together these used 3.3 vCPU-hours."]}}